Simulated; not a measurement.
{"formula": "PbCd(SeO4)2", "space_group": "R-3", "property": "electric field gradients and quadrupole couplings", "method": {"name": "r²SCAN", "program": "dft", "known_error": "In our tests on 74 crystals, 83 quadrupole couplings of various elements lay typically 10% from the measured ones, and within 25% four times in five, though small ones can be far off."}, "notes": ["The gradients are for atoms at rest. Vzz is the tensor's principal value of largest size. A coupling is the size of eQVzz/h, for the isotope's tabulated quadrupole moment Q (Stone, IAEA, INDC(NDS)-0833, 2021). A site's number counts its element's sites in the structure's order.", "Spin–orbit coupling is left out, which can move the gradients at and beside Pb. In our tests it moved some heavy elements' by next to nothing, and Bi's in Bi₂Se₃ by over half.", "We haven't compared a gradient at Pb with measurement, so the known error doesn't cover it.", "The remaining notes are on the crystal's structure and ground state.", "The gap in r²SCAN is typically 20 to 30% too narrow, by our tests.", "With spin–orbit coupling a gap in r²SCAN is usually too narrow, so it needn't be nearer the real one than the gap without."], "structure": {"cell": {"a": 5.106, "c": 22.024}, "sites": [["Pb", "3a", 0, 0, 0], ["Cd", "3b", 0, 0, 0.5], ["Se", "6c", 0, 0, 0.2513], ["O", "6c", 0, 0, 0.3261], ["O", "18f", 0.014, 0.3704, 0.4378]], "relaxed_in": "r²SCAN", "starting_structure": "a calculated one from the Alexandria database"}, "values": {"sites": {"Pb": {"Vzz_1e21_V_per_m2": -2.11, "asymmetry": 0.0}, "Cd": {"Vzz_1e21_V_per_m2": -1.98, "asymmetry": 0.0}, "Se": {"Vzz_1e21_V_per_m2": -1.28, "asymmetry": 0.0}, "O1": {"Vzz_1e21_V_per_m2": 16.1, "asymmetry": 0.0, "Vzz_axis": "along c (towards a neighbouring Se)", "isotope": "17O", "quadrupole_coupling_size_MHz": 9.99, "highest_NQR_line_MHz": 3.0}, "O2": {"Vzz_1e21_V_per_m2": 16.8, "asymmetry": 0.32, "Vzz_axis": "towards a neighbouring Se", "isotope": "17O", "quadrupole_coupling_size_MHz": 10.4, "highest_NQR_line_MHz": 3.06}}}, "ground_state": {"method": "r²SCAN", "program": "dft", "energy_above_hull_meV_per_atom": 38, "magnetic_order": "none"}, "notes_on_the_results": {"notes": ["By Löwdin's projections, O1's p orbital along the axis of Vzz holds 1.38 electrons, and the two across it 1.78 each on average; O2's p orbital along the axis of Vzz holds 1.38 electrons, and the two across it 1.80 each on average. These counts move charge from anions to cations, so they compare only between sites with like neighbours, and to about 0.03 electron. In our tests such counts followed large changes of a gradient, but not always those of about 10%."]}, "run_times": {"this_property": ["r²SCAN single point with electric field gradients (12 atoms, 256 k-points): 30 s on 4 vCPUs (Intel Xeon).", "r²SCAN single point (12 atoms, 256 k-points): 27 s on 4 vCPUs (Intel Xeon).", "Together these used 3.8 vCPU-minutes."]}}